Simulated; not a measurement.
{"formula": "BaPtO3", "space_group": "P6_3cm", "property": "spontaneous polarisation and its reversal", "method": {"name": "r²SCAN, by the Berry phase along a path from a relaxed non-polar structure, at 0 K", "program": "The DFT code, with our own scripts for that structure, the path, the branch and the barrier", "known_error": "In our tests on 22 ferroelectric phases, the polarisation at 0 K was typically 28% from the one measured at finite temperature and usually too high, by half or more in all five with barriers under 5 meV per atom. At worst it was 6.6 times the measured one in SrBi₂Ta₂O₉ and 3.5 times in Sn₂P₂S₆, or 1.9 and 2.3 times other published values, which we took up only after seeing those misses. No measurement tests the barrier or the field."}, "notes": ["The polarisation is the change from the reference, a non-polar structure halfway to the reversed crystal, on the one branch that the Berry phase follows over 7 points of a path from there to the crystal, which are interpolated and not relaxed. It is the charge that this route carries, and one that moves other atoms, or turns whole molecules, can give another size or the opposite sign.", "The reference was relaxed with its symmetry held, and is given with its own axes, origin and order of sites.", "The shifts of the crystal's sites run from the reference to the crystal, and are measured from the mean of the O atoms.", "The reference is the top of the path. Another route could be easier.", "The ideal field comes from the path's steepest slope of the energy against the polarisation, with the whole crystal turning over at once. Real crystals switch at far lower fields, by moving the walls between domains, if they don't break down first.", "Of five far references that were found, DFT was given only the one that a learned potential, PET-OMat, chose after relaxing each itself. No value here is the potential's.", "References were sought only in the crystal's primitive cell. An antipolar order that needs a larger cell wasn't tried, and could lie far lower, even below the crystal.", "The values leave out spin–orbit coupling.", "The remaining notes are on the crystal's structure and ground state.", "In our tests on compounds of Rh, Ir, Pd, Pt or Au with oxygen or a halogen, the gap in r²SCAN was typically 30 to 50% narrower than HSE06's, which may itself be too wide.", "With spin–orbit coupling a gap in r²SCAN is usually too narrow, so it needn't be nearer the real one than the gap without."], "caution": "Some of these results are doubtful; see the notes after them.", "structure": {"cell": {"a": 9.802, "c": 5.587}, "sites": [["Ba", "6c", 0.3342, 0, 0], ["Pt", "2a", 0, 0, 0.1217], ["Pt", "4b", "1/3", "2/3", 0.3719], ["O", "6c", 0.1513, 0, 0.3702], ["O", "12d", 0.1827, 0.5154, 0.6234]], "relaxed_in": "r²SCAN", "starting_structure": "a guess, made by putting other elements into another crystal's structure, and relaxing or resizing it with learned potentials"}, "values": {"spontaneous_polarisation_μC_per_cm2": 11.2, "switching_barrier_upper_bound_meV_per_atom": 6.7, "polar_well_depth_upper_bound_meV_per_atom": 6.7, "ideal_switching_field_upper_bound_MV_per_cm": 9.4, "its_components_along_the_axes_μC_per_cm2": {"c": -11.2}, "quanta_between_branches_μC_per_cm2": {"c": 19.3}, "shifts_along_the_polarisation_Å": {"Ba": 0.22, "Pt1": 0.18, "Pt2": -0.08, "O1": 0.18, "O2": -0.09}, "reference_band_gap_eV": 2.34, "reference_energy_above_the_crystal_meV_per_atom": 6.7, "reference_structure": {"space_group": "P-3c1", "cell": {"a": 9.799, "c": 5.574}, "sites": [["Ba", "6f", 0.3309, 0, 0.25], ["Pt", "2b", 0, 0, 0], ["Pt", "4d", "1/3", "2/3", 0.1357], ["O", "6f", 0.8481, 0, 0.25], ["O", "12g", 0.1821, 0.5155, 0.8872]]}}, "ground_state": {"method": "r²SCAN", "program": "dft", "energy_above_hull_meV_per_atom": 0, "magnetic_order": "none"}, "notes_on_the_results": {"notes": ["The path has a gap at every point that was calculated.", "Another reference, in space group P6_322, lies 31.8 meV per atom above the crystal. Its unrelaxed path's barrier is 31.8 meV per atom. By that route the polarisation would be 30.5 μC/cm² along −c, since other atoms end in other places, and so more or less charge is carried across the crystal.", "Another reference, in space group P6_3/mcm, lies 277 meV per atom above the crystal. Its unrelaxed path's barrier is 277 meV per atom. By that route the polarisation would be 27.3 μC/cm² along +c, since other atoms end in other places, and so more or less charge is carried across the crystal.", "The search went on to far references, which take a large shear, or a shift of over 1.2 Å for some atom or 0.56 Å as a root mean square. Their paths' values are printed only for comparison, since a real crystal may well not switch by so long a route.", "A far one, in space group P-3c1, lies 6.7 meV per atom above the crystal. Its unrelaxed path's barrier is 286 meV per atom, and it carries 49.7 μC/cm².", "The remaining notes are on the crystal's structure and ground state.", "The ground state's band edges weren't searched for again with spin–orbit coupling, so its gap with that may be too wide."]}, "run_times": {"this_property": ["r²SCAN relaxation, 4 runs (30 atoms, 36 k-points): from 15 s (7 steps) to 21 s (9 steps) on 16 vCPUs (AMD EPYC), summing to 70 s.", "r²SCAN single point, 3 runs (30 atoms, 112 k-points): 10 to 15 s each on 16 vCPUs (AMD EPYC), summing to 36 s.", "r²SCAN single point (30 atoms, 112 k-points): 36 s on 4 vCPUs (AMD EPYC).", "r²SCAN single point with band energies, 12 runs (30 atoms, 36 k-points): from 10 s (bands at 14 k-points) to 30 s (bands at 63 k-points) on 16 vCPUs (AMD EPYC), summing to 3.2 min.", "r²SCAN single point with Berry-phase polarisation, 29 runs (30 atoms, 45 k-points): 26 to 41 s each on 4 vCPUs (AMD EPYC), summing to 16 min.", "The learned potential PET-OMat, screening of polarisation-switching paths (30 atoms, 5 paths): 43 s on 4 vCPUs (AMD EPYC).", "Together these used 2.4 vCPU-hours."]}}